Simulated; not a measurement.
{"material": "amorphous Hf₆₄Sc₂₈Zr₈ oxynitride with 22% N", "nominal_atomic_percent": {"Hf": 23.92, "N": 13.78, "O": 48.85, "Sc": 10.46, "Zr": 2.99}, "how_its_cells_were_made": "The learned potential PET-MAD-S 1.6 cooled 6 melts of about 99 atoms (starting temperature 4100 to 4400 K) at 91 to 280 K/ps, with its pressure corrected to DFT's, to 45% of their starting temperature, and then to 300 K in a few ps. VASP, in r²SCAN+rVV10 without spin, then relaxed each glass's atoms and volume at 0 K. Springs kept the hot anions from pairing. So fast a quench leaves more disorder than a real glass has, and the composition may really crystallise or unmix.", "cell": "Number 3 of 6. One cell's values scatter about the glass's.", "atoms_in_the_cell": {"Hf": 24, "N": 14, "O": 48, "Sc": 10, "Zr": 3}, "structure": {"method": "A learned potential's quench, last relaxed in r²SCAN+rVV10 by our DFT code.", "cubic_cell_side_angstrom": 10.693, "positions_angstrom": {"Hf": [[9.76, 4.07, 10.54], [8.51, 6.81, 1.37], [10.66, 1.0, 6.06], [6.72, 0.5, 7.71], [4.8, 6.17, 4.24], [5.1, 3.0, 5.58], [10.15, 6.77, 8.46], [7.11, 9.02, 9.99], [2.88, 8.4, 3.39], [4.28, 0.19, 0.9], [8.9, 9.12, 6.71], [3.46, 1.42, 8.18], [7.25, 5.77, 9.16], [5.11, 0.07, 4.5], [1.61, 9.61, 9.03], [1.35, 3.89, 8.11], [5.23, 8.22, 6.82], [1.44, 1.77, 0.02], [10.33, 9.75, 1.53], [5.26, 6.31, 1.11], [2.15, 1.61, 3.33], [9.45, 1.02, 9.34], [1.54, 5.14, 2.66], [10.45, 7.99, 4.39]], "N": [[5.26, 4.23, 3.92], [7.47, 0.5, 9.72], [6.95, 6.46, 2.67], [6.16, 7.2, 5.26], [6.8, 7.07, 0.02], [3.07, 0.17, 9.93], [9.73, 2.13, 4.56], [9.82, 9.98, 5.06], [1.6, 0.4, 7.57], [8.82, 7.48, 5.46], [1.18, 3.35, 3.65], [0.22, 10.58, 10.29], [0.05, 2.62, 9.28], [8.9, 0.58, 7.34]], "O": [[5.45, 1.94, 8.45], [3.67, 10.27, 2.75], [8.44, 4.57, 4.76], [8.99, 2.06, 0.54], [8.67, 5.58, 7.68], [0.82, 6.24, 1.2], [9.02, 4.62, 1.79], [5.56, 1.76, 0.98], [3.81, 7.29, 0.04], [2.66, 2.86, 9.39], [6.1, 4.32, 6.62], [2.72, 5.58, 8.44], [5.44, 4.76, 9.52], [5.96, 9.84, 0.8], [1.66, 0.47, 4.84], [3.12, 8.57, 7.6], [0.16, 8.43, 7.42], [0.51, 2.98, 6.56], [3.07, 1.94, 1.46], [3.5, 3.27, 6.9], [9.26, 8.13, 2.77], [4.57, 7.53, 2.64], [4.15, 9.04, 5.0], [0.18, 5.91, 4.02], [8.8, 8.86, 0.49], [0.57, 5.61, 6.87], [6.68, 10.21, 3.46], [5.98, 6.7, 7.87], [5.84, 9.47, 8.42], [2.75, 6.34, 3.75], [7.67, 2.27, 2.84], [9.06, 0.27, 2.45], [0.48, 5.14, 9.44], [4.17, 1.84, 3.96], [1.09, 7.7, 9.62], [1.71, 8.25, 5.15], [8.43, 8.11, 8.53], [3.33, 4.93, 1.42], [0.63, 3.41, 1.09], [9.12, 6.09, 10.21], [6.02, 4.29, 1.24], [3.91, 6.36, 6.17], [4.28, 0.44, 6.49], [6.84, 9.63, 6.17], [7.91, 3.83, 9.61], [1.11, 8.79, 2.56], [6.45, 1.47, 5.51], [0.75, 0.92, 1.99]], "Sc": [[7.56, 5.84, 6.03], [8.18, 0.78, 4.38], [7.33, 4.35, 3.0], [2.54, 9.93, 6.15], [6.22, 2.99, 10.1], [4.52, 3.33, 2.12], [7.36, 8.17, 3.96], [4.55, 5.08, 7.75], [7.39, 0.76, 1.3], [2.11, 6.95, 6.79]], "Zr": [[2.22, 6.22, 10.43], [9.87, 2.37, 2.46], [10.41, 4.19, 5.12]]}}, "density": {"method": "The volume that VASP's r²SCAN+rVV10 gave after the learned potential's quench.", "known_error": "It was 4% from the measured density (root mean square) in 45 oxide glasses and dense films.", "g_per_cm3": 8.11}, "thermal_conductivity": {"method": "Calculated by the harmonic theory of Allen and Feldman, in r²SCAN+rVV10 without spin, by our plane-wave PAW DFT code. That relaxed the cell's atoms again at its volume, to 0.003 eV/Å, and found its force constants by perturbation theory, at 500 eV and Γ. They were interpolated to 4×4×4 wavevectors, with the long-ranged forces of the Born charges. A mode's diffusivity sums its couplings to the others by the heat flux, and we gave that sum's delta function a Gaussian's standard deviation of 1.2 meV, which is four spacings of the lower half of the modes. The modes have Bose–Einstein statistics, and the structure is frozen at every temperature. Anharmonicity, the long free paths of sound waves, any electrons' heat and a film's interfaces are left out.", "known_error": "It usually reads low, and it failed its check on films. For about 55 bulk oxide glasses at room temperature, it gave a median 0.8 of the measured value, and 0.65 to 1.1 for eight in ten. About a quarter of those were measured as diffusivities, which we multiplied by our own heat capacities. For 19 oxide and nitride films the median was 0.8 too, but that range was 0.5 to 1.6, and it predicted the changes between one laboratory's films no better than assuming none. In–Zn and In–Ga–Zn oxides read 0.45 to 0.75, and no oxide of Hf or Zr could be checked. Other temperatures are nearly unchecked, and the cold values can be much lower still, as Si₃N₄'s was at 100 K.", "at_300_k_w_per_m_k": 0.844, "along_x_y_and_z_at_300_k_w_per_m_k": [0.864, 0.798, 0.871], "by_temperature_w_per_m_k": {"100 K": 0.403, "150 K": 0.566, "200 K": 0.69, "250 K": 0.78, "300 K": 0.844, "400 K": 0.924, "500 K": 0.968, "600 K": 0.995}}, "dielectric_response": {"method": "Perturbation theory in r²SCAN+rVV10 by our DFT code, on a shifted 2×2×2 mesh, with the ions' part from the harmonic modes at Γ. One soft mode can dominate that part in a cell.", "known_error": "These weren't themselves checked against measurements. In 356 oxide cells both constants were a median 2% above those of a method in VASP, whose static constant erred by about 25% against measured oxides. That one was 1.6 to 1.8 times too high for five of nine films with much La or Zr, and only 0.4 to 0.6 of the four highest measured constants, those of Nb₂O₅, SrTa₂O₆, LaLuO₃ and a bismuth borate.", "electronic_dielectric_constant": 5.16, "static_dielectric_constant": 22.8, "mean_born_charges_e": {"Hf": 4.88, "N": -3.2, "O": -2.6, "Sc": 3.78, "Zr": 4.94}}, "notes_on_the_results": {"remarks": ["1 of the 6 melts showed Bragg peaks at first, and ended amorphous only when cooled again, faster."]}, "run_times": ["r²SCAN+rVV10 relaxation, perturbation theory with a field and Allen–Feldman sums in our DFT code (99 atoms): 849 s on 16 vCPUs (AMD EPYC)."]}